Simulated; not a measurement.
{"series": "Core levels of the products of the adsorption of the compounds MF3 on bare TiN(100)", "what_changes": "the central atom M", "about": "These values are gathered from the members' own records, and the series may have further members that aren't given here. A pair of members is compared in the methods that have both. The methods disagree on it if two put it in opposite orders, each by more than any stated margin, and it's otherwise too close to tell if one is within that margin. Signs are counted likewise. A percentage is null where the mean size is within the margin. Agreement between methods doesn't show that they're right.", "quantities": [{"quantity": "F 1s binding energy from the Fermi level, in eV", "methods_and_checks": ["Plane-wave PAW DFT in VASP 6.6.1, as the difference of total energies with and without a core hole, corrected on a surface for the hole's periodic images. Each functional takes the same structure, which r²SCAN+rVV10 in our DFT code relaxed, mostly from a learned potential's proposal. Each element's binding energies are tied to one measured line, so the functionals' agreement on their size shows little, and it's their changes between members that test them. The runs have a frozen core, and on our test molecules r²SCAN's 2p shifts of Al, Si, P and S were on average 6 to 7% larger than all-electron PySCF's, by up to 0.6 eV, and some metals' were off by as large a share or more. A small shift whose initial- and final-state parts nearly cancel can be off by a larger one. A member with unlike atoms of an element gives the sort that its note names. Unless the quantity names an element, that atom can be of another element from one member to the next, as the one that binds comes first. Outside metals each face has its own zero, its vacuum level, so a change of binding energy between faces includes that of their potentials, and spectra wouldn't show it as it stands. Members can differ in their site and coverage, and their own records have the known errors."], "members": [{"member": "NF3", "note": "1s of F, bonded to Ti of the surface; its sort is unchecked against measurements", "r²SCAN": 683.96, "RPBE": 683.9, "PBEsol": 683.91}, {"member": "ClF3", "note": "1s of F, bonded to Ti of the surface; its sort is unchecked against measurements", "r²SCAN": 683.93, "RPBE": 683.87, "PBEsol": 683.89}], "agreement": {"margin": 0.1, "all methods": {"on_each_member's_sign": {"agree": 2, "disagree": 0}, "on_each_pair's_order": {"agree": 0, "disagree": 0, "too_close_to_tell": 1}}, "RPBE against r²SCAN": {"on_each_member's_sign": {"agree": 2, "disagree": 0}, "on_each_pair's_order": {"agree": 0, "disagree": 0, "too_close_to_tell": 1}, "mean_difference": -0.06, "mean_absolute_difference_as_percent_of_the_mean_size": 0.0, "mean_absolute_difference_in_changes_between_members_as_percent_of_their_mean_size": null}, "PBEsol against r²SCAN": {"on_each_member's_sign": {"agree": 2, "disagree": 0}, "on_each_pair's_order": {"agree": 0, "disagree": 0, "too_close_to_tell": 1}, "mean_difference": -0.045, "mean_absolute_difference_as_percent_of_the_mean_size": 0.0, "mean_absolute_difference_in_changes_between_members_as_percent_of_their_mean_size": null}}}, {"quantity": "shift of the named atom's line from the free molecule's, in eV", "methods_and_checks": ["Plane-wave PAW DFT in VASP 6.6.1, as the difference of total energies with and without a core hole, corrected on a surface for the hole's periodic images. Each functional takes the same structure, which r²SCAN+rVV10 in our DFT code relaxed, mostly from a learned potential's proposal. Each element's binding energies are tied to one measured line, so the functionals' agreement on their size shows little, and it's their changes between members that test them. The runs have a frozen core, and on our test molecules r²SCAN's 2p shifts of Al, Si, P and S were on average 6 to 7% larger than all-electron PySCF's, by up to 0.6 eV, and some metals' were off by as large a share or more. A small shift whose initial- and final-state parts nearly cancel can be off by a larger one. A member with unlike atoms of an element gives the sort that its note names. Unless the quantity names an element, that atom can be of another element from one member to the next, as the one that binds comes first. Outside metals each face has its own zero, its vacuum level, so a change of binding energy between faces includes that of their potentials, and spectra wouldn't show it as it stands. Members can differ in their site and coverage, and their own records have the known errors."], "members": [{"member": "NF3", "note": "1s of F, bonded to Ti of the surface; counted from free NF3's F bonded to N; its sort is unchecked against measurements", "r²SCAN": -8.13, "RPBE": -8.07, "PBEsol": -7.96}, {"member": "ClF3", "note": "2p3/2 of Cl, bonded to Ti of the surface; counted from free ClF3's Cl bonded to 3 F; its sort is unchecked against measurements", "r²SCAN": -12.14, "RPBE": -11.92, "PBEsol": -11.76}], "agreement": {"margin": 0.1, "all methods": {"on_each_member's_sign": {"agree": 2, "disagree": 0}, "on_each_pair's_order": {"agree": 1, "disagree": 0}}, "RPBE against r²SCAN": {"on_each_member's_sign": {"agree": 2, "disagree": 0}, "on_each_pair's_order": {"agree": 1, "disagree": 0}, "mean_difference": 0.14, "mean_absolute_difference_as_percent_of_the_mean_size": 1.4, "mean_absolute_difference_in_changes_between_members_as_percent_of_their_mean_size": 4.0}, "PBEsol against r²SCAN": {"on_each_member's_sign": {"agree": 2, "disagree": 0}, "on_each_pair's_order": {"agree": 1, "disagree": 0}, "mean_difference": 0.275, "mean_absolute_difference_as_percent_of_the_mean_size": 2.7, "mean_absolute_difference_in_changes_between_members_as_percent_of_their_mean_size": 5.2}}}, {"quantity": "shift from the substrate's own line, of a surface atom that the species has changed, in eV", "methods_and_checks": ["Plane-wave PAW DFT in VASP 6.6.1, as the difference of total energies with and without a core hole, corrected on a surface for the hole's periodic images. Each functional takes the same structure, which r²SCAN+rVV10 in our DFT code relaxed, mostly from a learned potential's proposal. Each element's binding energies are tied to one measured line, so the functionals' agreement on their size shows little, and it's their changes between members that test them. The runs have a frozen core, and on our test molecules r²SCAN's 2p shifts of Al, Si, P and S were on average 6 to 7% larger than all-electron PySCF's, by up to 0.6 eV, and some metals' were off by as large a share or more. A small shift whose initial- and final-state parts nearly cancel can be off by a larger one. A member with unlike atoms of an element gives the sort that its note names. Unless the quantity names an element, that atom can be of another element from one member to the next, as the one that binds comes first. Outside metals each face has its own zero, its vacuum level, so a change of binding energy between faces includes that of their potentials, and spectra wouldn't show it as it stands. Members can differ in their site and coverage, and their own records have the known errors."], "members": [{"member": "NF3", "note": "2p3/2 of surface Ti bonded to 5 N, and to F of the species; its sort is unchecked against measurements", "r²SCAN": 0.97, "RPBE": 0.86, "PBEsol": 0.84}, {"member": "ClF3", "note": "2p3/2 of surface Ti bonded to 5 N, and to F of the species; its sort is unchecked against measurements", "r²SCAN": 1.01, "RPBE": 0.9, "PBEsol": 0.88}], "agreement": {"margin": 0.1, "all methods": {"on_each_member's_sign": {"agree": 2, "disagree": 0}, "on_each_pair's_order": {"agree": 0, "disagree": 0, "too_close_to_tell": 1}}, "RPBE against r²SCAN": {"on_each_member's_sign": {"agree": 2, "disagree": 0}, "on_each_pair's_order": {"agree": 0, "disagree": 0, "too_close_to_tell": 1}, "mean_difference": -0.11, "mean_absolute_difference_as_percent_of_the_mean_size": 11.1, "mean_absolute_difference_in_changes_between_members_as_percent_of_their_mean_size": null}, "PBEsol against r²SCAN": {"on_each_member's_sign": {"agree": 2, "disagree": 0}, "on_each_pair's_order": {"agree": 0, "disagree": 0, "too_close_to_tell": 1}, "mean_difference": -0.13, "mean_absolute_difference_as_percent_of_the_mean_size": 13.1, "mean_absolute_difference_in_changes_between_members_as_percent_of_their_mean_size": null}}}]}